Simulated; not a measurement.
{"formula": "MgZrNiPt", "space_group": "F-43m", "property": "optical response and colour of a metal", "method": {"name": "r²SCAN", "program": "dft", "known_error": "In our tests on 21 metals, its reflectance near 633 nm missed the measured one by 4 percentage points in the median, but by 19 to 28 in copper, TiN and AuAl₂, and in an earlier test by 38 in VN."}, "notes": ["The spectrum is that of independent particles, without local fields or spin–orbit coupling. The free electrons' damping isn't calculated, but taken as 0.1 eV. The transitions between bands are smeared by 0.1 eV, and their lifetimes, which would smooth peaks and dips, are left out.", "A reflectance is a flat surface's at normal incidence, and the colour is that of its mirror reflection in daylight. They and ε are means over polarisations. The film is free-standing and has that mean ε, and the sunlight is AM1.5G. The sphere is far smaller than the wavelength, and a value for a range is a mean over photon energy. The dip is the lowest clear local minimum from 390 to 750 nm, and its place is only rough.", "These are the figures of the magnetic order that is given, and can change much with that order. The plasma energy and colour can be far off if the moments are false. Its magnetic order, with its orbitals, has less symmetry than the structure, and so adds to any difference between polarisations. Domains, or warmth, would average that part out.", "The lowest plasmon is taken as the first energy at which ε₁ rises through zero with an ε₂ under 2, or under 5 if that zero is sharp. The strongest peak of energy loss can lie far higher. Over 8 eV ε₁ often grazes zero, so the plasmon can be many eV wide, and another zero could have counted. Its energy hasn't been tested against measurement."], "caution": "The crystal's structure or ground state is in some doubt; see the notes after the results.", "values": {"unscreened_plasma_energy_of_free_electrons_eV": 3.5, "least_unscreened_plasma_energy_over_polarisations_eV": 3.43, "lowest_plasmon_eV": 13.94, "interband_onset_eV": null, "reflectance_percent": {"450 nm": 45, "550 nm": 39, "633 nm": 44, "650 nm": 46}, "permittivity_at_633_nm": {"ε1": -0.24, "ε2": 11}, "dip_in_reflectance": {"wavelength_nm": 560, "reflectance_percent": 39}, "interband_ε2": {"0.5 eV": 175, "0.75 eV": 80, "1 eV": 28, "1.25 eV": 14, "1.5 eV": 11, "2 eV": 10, "3 eV": 12, "5 eV": 7.8}, "plasmonic_quality_−ε1/ε2_at_633_nm": 0.02, "colour_CIELAB": {"L*": 70, "a*": 3, "b*": -5, "C*": 6}, "sunlight_absorbed_by_an_opaque_piece_percent": 41, "daylight_through_a_10_nm_film_percent": 37, "absorption_of_a_small_sphere_in_water_um2_per_um3": {"400 to 700 nm": 18, "700 to 1350 nm": 7.9}, "mean_interband_ε2_from_800_to_2500_nm": 53}, "structure": {"cell": {"a": 6.38}, "sites": [["Mg", "4a", 0, 0, 0], ["Zr", "4b", 0.5, 0.5, 0.5], ["Ni", "4c", 0.25, 0.25, 0.25], ["Pt", "4d", 0.75, 0.75, 0.75]], "relaxed_in": "r²SCAN", "starting_structure": "a calculated one from the Alexandria database"}, "ground_state": {"method": "r²SCAN", "program": "dft", "energy_above_hull_meV_per_atom": 62, "magnetic_order": "antiferromagnetic"}, "notes_on_the_results": {"notes": ["The free electrons' plasma energy is 3.50 eV (3.5 at 35° from a, 3.5 at 45° from b and 3.4 at 55° from c). The mean ε₁ first rises through zero at 0.26 eV, but with an ε₂ of 142 that is too damped to count as a plasmon. The lowest zero that is sharp, or has little loss, is the plasmon at 13.94 eV.", "Up to 8 eV, the mean ε₂ of the transitions between bands has local peaks of 175 at 0.5 eV, 15 at 2.6 eV and 8.7 at 6.5 eV. It is already over 1 at 0.3 eV, the lowest energy that is looked at, so no onset is given. A clear window, in which it stays under 1 just above the plasmon, is looked for only where the plasmon lies under 5 eV.", "At 633 nm, by axis, ε is −0.50 + 11i at 41° from a, −0.50 + 11i at 36° from b and 0.27 + 11i at 55° from a.", "Between 0.5 and 5 eV, a small sphere of it in water absorbs with its most prominent peak at 1.98 eV, where its cross-section for each volume is 18 μm² per μm³ and ε is −0.19 + 11i for the polarisation that absorbs most. By 5 eV that cross-section has risen further, to 64. The sphere's plasmon needs ε₁ near −3.5 and a small ε₂.", "From 1.94 eV to 1.99 eV, ε₁ is negative for one polarisation and positive for another. But to count as hyperbolic it has to be larger in size than ε₂ in both, and no such range is 0.05 eV wide. Within that stretch it comes nearest at 1.97 eV, where ε is −0.33 + 11i at 41° from a and 0.44 + 11i at 55° from a.", "The remaining notes are on the crystal's structure and ground state.", "Only some starts reach its moments, and DFT often gives such a metal moments that the real one lacks, so this one's may not be real."]}, "run_times": {"this_property": ["r²SCAN single point with independent-particle optics (8 atoms, 1,728 k-points, 129 bands, k·p interpolation between the k-points, spin-polarised): 4.2 min on 16 vCPUs (Intel Xeon)."]}}